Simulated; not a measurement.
{"formula": "CaCo2B2", "space_group": "I4/mmm", "property": "relaxed structure and formation energy", "method": {"name": "r²SCAN", "program": "dft", "known_error": "On alloys and other crystals with few anions or none in our tests, it missed measured formation enthalpies by 0.05 eV per atom and volumes by 1.5% on average. Its competing phases and elements may have used one too. Put on one zero, their energies agreed within 0.13 meV per atom in nine of ten, but about one magnetic run in fifty ended in another state."}, "notes": ["A learned potential took the relaxation's first steps, and DFT finished it. No distortion of lower symmetry was looked for, except any that an order of spins or orbitals brings, so the crystal may be unstable against one.", "The hull is built from a list of measured and predicted phases of these elements, in the same method. Most of those were relaxed by a learned potential and then loosely by DFT, which in a few left the potential's cell as it was.", "In our tests the cohesive energies of 22 transition metals missed by 0.4 eV per atom on average, and a compound carries its elements' errors in proportion.", "The states at the Fermi level are averaged over about 0.1 eV.", "The formation energy is relative to fcc Ca, ferromagnetic fcc Co (lower in r²SCAN than its usual form) and α-rhombohedral B.", "r²SCAN puts the magnetic metals Cr, Fe and Co too low in energy beside many of their compounds, so one that has been made can seem unstable, most of all where that element is among its competing phases. In our tests, the formation energies of CoSb, Co₂P, Zr₂Co, HfCo₂, FeGe, FeSi and Cr₃Si lay about 0.1 to 0.2 eV per atom above measured ones, but those of Pt's alloys with Cr or Fe (CrPt₃, FePt, FePt₃ and Fe₃Pt) lay about as far below."], "values": {"formation_energy_eV_per_atom": -0.346, "energy_above_hull_meV_per_atom": 0, "cohesive_energy_eV_per_atom": 5.13, "band_gap_eV": 0.0, "states_at_fermi_level_per_eV_per_atom": 0.16, "unenhanced_sommerfeld_coefficient_mJ_per_K2_per_mol_of_atoms": 0.37, "density_g_per_cm3": 4.82, "volume_Å3_per_atom": 12.37, "magnetic_order": "none", "dimensions_of_bonding": 3, "is_polar": false, "nearest_neighbours_Å": {"Co–B": 1.95, "Ca–B": 3.01}, "neighbours": {"Ca": "10 B (8 at 3.01 and 2 at 3.23 Å), 8 Co at 3.02 Å and 4 Ca at 3.56 Å", "Co": "4 B at 1.95 Å, 4 Co at 2.52 Å and 4 Ca at 3.02 Å", "B": "4 Co at 1.95 Å and 4 Ca at 3.01 Å"}, "lowest_mixture_of_other_formulas": [{"formula": "CaCo4B4", "space_group": "P4_2/n", "share_of_atoms": 0.6, "formation_energy_eV_per_atom": -0.343, "structure_is_from": "OQMD"}, {"formula": "CaCoB", "space_group": "P4/nmm", "share_of_atoms": 0.4, "formation_energy_eV_per_atom": -0.312, "structure_is_from": "OQMD"}], "energy_above_that_mixture_meV_per_atom": -15}, "structure": {"cell": {"a": 3.561, "c": 9.757}, "sites": [["Ca", "2a", 0, 0, 0], ["Co", "4d", 0, 0.5, 0.25], ["B", "4e", 0, 0, 0.3308]], "relaxed_in": "r²SCAN", "before_relaxation": {"source": "a calculated one from the Open Quantum Materials Database", "space_group": "I4/mmm", "cell": {"a": 3.58, "c": 9.756}, "sites": [["Ca", "2a", 0, 0, 0], ["Co", "4d", 0, 0.5, 0.25], ["B", "4e", 0, 0, 0.3328]]}}, "notes_on_the_results": {"notes": ["Another structure of this formula, one built by analogy with a form of CaRh₂B₂, in space group Fddd, lies 33 meV per atom above the crystal.", "The relaxed crystal is itself among the listed phases, one from OQMD.", "No lower state came from starting with parallel or opposed spins.", "It has no gap, as the valence and conduction bands overlap, by at least 0.54 eV."]}, "run_times": {"relaxation_and_ground_state": ["The learned potential PET-OMat, first guess at the structure, which DFT may not use (5 atoms): 8 s on 4 vCPUs (Intel Xeon).", "r²SCAN single point, 10 runs: from 5 s (5 atoms, 512 k-points, light settings) to 22 s (5 atoms, 512 k-points, spin-polarised, light settings) on 4 vCPUs (AMD EPYC), summing to 2.2 min.", "r²SCAN relaxation (5 atoms, 800 k-points, 5 steps): 12 s on 4 vCPUs (AMD EPYC).", "r²SCAN single point with band energies, 2 runs (5 atoms, 800 k-points): 6 s (bands at 10 k-points) and 19 s (bands at 336 k-points) on 4 vCPUs (AMD EPYC).", "r²SCAN single point with band energies (5 atoms, 800 k-points, bands at 969 k-points): 8 s on 16 vCPUs (AMD EPYC).", "Together these used 14 vCPU-minutes."]}}